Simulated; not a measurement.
{"formula": "LaRhPdAs2", "space_group": "P4/nmm", "property": "plasma frequency and Fermi velocity", "method": {"name": "r²SCAN", "program": "The DFT code and BoltzTraP2 26.3.1", "known_error": "In our tests on 28 metals, its plasma frequencies missed the measured ones by 13% in the median and were mostly too high, most of all in the magnets Fe and FeSn, at 1.7 and 2.6 times the measured."}, "notes": ["BoltzTraP2 interpolated the bands from 276 irreducible k-points. The sums over the Fermi surface are at 300 K, without spin–orbit coupling. The plasma frequency is Drude's, unscreened. All electrons are taken to have one mean free path λ, which isn't calculated. Correlations that make electrons heavier are left out."], "values": {"plasma_frequency_eV": 3.99, "rms_fermi_velocity_1e5_m_per_s": 5.47, "resistivity_times_mean_free_path_1e-16_ohm_m2": 17.9, "lowest_plasma_frequency_eV": 2.46, "highest_plasma_frequency_eV": 4.56, "resistivity_times_mean_free_path_along_best_axis_1e-16_ohm_m2": 13.7, "resistivity_times_mean_free_path_along_worst_axis_1e-16_ohm_m2": 44.6}, "structure": {"origin_choice": 2, "cell": {"a": 4.401, "c": 9.869}, "sites": [["La", "2c", 0.25, 0.25, 0.2525], ["Rh", "2c", 0.25, 0.25, 0.6113], ["Pd", "2a", 0.75, 0.25, 0], ["As", "2b", 0.75, 0.25, 0.5], ["As", "2c", 0.25, 0.25, 0.8594]], "relaxed_in": "r²SCAN", "starting_structure": "a calculated one from the Open Quantum Materials Database"}, "ground_state": {"method": "r²SCAN", "program": "dft", "energy_above_hull_meV_per_atom": 0, "magnetic_order": "none"}, "notes_on_the_results": {"notes": ["The plasma frequency is 4.56 eV in the ab plane and 2.46 along c, with a root mean square of 3.99. On their own k-mesh, these sums have 0.39 states per eV and atom at the Fermi level.", "The resistivity times λ is 13.7 × 10⁻¹⁶ Ω m² in the ab plane and 44.6 along c, with a harmonic mean of 17.9."]}, "run_times": {"this_property": ["r²SCAN single point with band energies (10 atoms, 256 k-points, bands at 50 k-points): 18 s on 4 vCPUs (AMD EPYC).", "r²SCAN single point with band energies, 4 runs (10 atoms, 256 k-points): from 10 s (bands at 126 k-points) to 27 s (bands at 320 k-points) on 16 vCPUs (AMD EPYC), summing to 66 s.", "BoltzTraP2, band interpolation and Boltzmann transport, 3 runs (10 atoms): from 3 s (5 bands, 50 irreducible k-points) to 5 s (6 bands, 276 irreducible k-points) on 4 vCPUs (AMD EPYC), summing to 13 s.", "Together these used 20 vCPU-minutes."]}}